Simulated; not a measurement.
{"material": "amorphous Be₀.₆Sr₀.₄O₁ on monolayer MoTe₂", "family": "amorphous insulators on monolayer channels", "design": {"channel": "MoTe2", "host": "Be", "guest": "Sr", "share": 0.4, "nitrogen": 0}, "what": "one cell of amorphous Be₀.₆Sr₀.₄O₁", "formula": "Be38Sr25O63", "method": "Quenched from the melt with the learned potential PET-MAD, which also gave the vibrations, and relaxed with its cell in r²SCAN (our DFT code). The gap with vibrations is from one snapshot, so its difference from the gap at rest is noisy. A gap is at Γ. It passes over one filled level for every 20 anions, and up to as many empty ones that are spread over fewer than ten atoms. The optical permittivity is from r²SCAN in VASP.", "check_against_measurements": {"summary": "This method failed its check, against 20 barriers for holes by photoemission on MoS₂ and WS₂ of one or more layers. A change of insulator was 1.31 eV off (root mean square), where 0.5 was allowed and predicting no change gives 1.28. The values were 1.0 eV off, and the worst, one each of TiO₂ and ZnO, 2.5 eV. Three changes of channel on silica were 0.95 eV off, against 0.57. Six conduction edges by internal photoemission were from 0.4 eV too low to 1.4 eV too high. These figures are from before hydrogen was tethered to the anions in the melt. The channel's gap, which the barrier for electrons subtracts, is unchecked, as are the density, the permittivity and the bonds.", "properties": {}}, "caveats": ["By our own rule, a cell is partly crystallised if its cations' strongest Bragg peak is over half a perfect crystal's. Glassy ones have 0.15 to 0.4 of it, and some lie between.", "The hybrid's gaps of these glasses can miss those of real films by about 2 eV either way. Silica's is 9.9 eV against a measured 8.9 (Afanas'ev and Stesmans, 2000)."], "quench_ps": 14.1, "partly_crystallised": false, "density_g_cm3": 3.574, "optical_permittivity_zz": 2.903, "gap_ev": {"r2scan": 3.705, "hse06": 4.733, "dielectric_dependent_pbe0": 6.324, "dielectric_dependent_pbe0_with_vibrations": 5.982}, "cations": {"Be": {"anions_around": 3.342, "median_bond_angstrom": 1.572}, "Sr": {"anions_around": 6.04, "median_bond_angstrom": 2.547}}, "largest_force_left_ev_angstrom": 0.041, "structure_from_learned_potential": {"lattice_angstrom": [[11.809, 0.0, 0.0], [0.0, 11.809, 0.0], [0.0, 0.0, 11.809]], "sites_fractional": [["Be", 0.8003, 0.8516, 0.2617], ["O", 0.6732, 0.8508, 0.322], ["Sr", 0.2257, 0.6472, 0.4102], ["Sr", 0.2596, 0.0225, 0.9451], ["O", 0.5582, 0.7104, 0.1124], ["Be", 0.1909, 0.397, 0.9209], ["Sr", 0.9432, 0.5404, 0.2329], ["Be", 0.2938, 0.8498, 0.576], ["O", 0.0478, 0.0927, 0.4338], ["Be", 0.6331, 0.2079, 0.4473], ["Be", 0.5772, 0.7753, 0.0061], ["O", 0.7457, 0.0736, 0.7629], ["O", 0.5878, 0.0304, 0.202], ["Be", 0.822, 0.3883, 0.4276], ["O", 0.6957, 0.901, 0.5793], ["Be", 0.8729, 0.4697, 0.6452], ["Be", 0.9359, 0.9892, 0.4178], ["O", 0.1876, 0.0425, 0.1685], ["Be", 0.2994, 0.3256, 0.3822], ["Be", 0.7387, 0.0165, 0.5441], ["Be", 0.7017, 0.9629, 0.0369], ["Be", 0.3765, 0.731, 0.9256], ["O", 0.7217, 0.4496, 0.918], ["Sr", 0.4275, 0.3417, 0.8051], ["Sr", 0.5292, 0.9164, 0.4651], ["O", 0.7574, 0.8945, 0.1339], ["O", 0.425, 0.3568, 0.0206], ["Be", 0.9772, 0.5649, 0.4883], ["Sr", 0.1919, 0.9699, 0.3642], ["O", 0.0577, 0.4015, 0.8681], ["Be", 0.6869, 0.3905, 0.1668], ["O", 0.3853, 0.749, 0.5291], ["Sr", 0.815, 0.2315, 0.6544], ["O", 0.0852, 0.8124, 0.2698], ["O", 0.383, 0.0359, 0.289], ["O", 0.6094, 0.8978, 0.9672], ["O", 0.3152, 0.6854, 0.8106], ["Be", 0.467, 0.679, 0.4503], ["Be", 0.192, 0.6121, 0.0676], ["Sr", 0.4879, 0.6933, 0.6987], ["Sr", 0.0317, 0.9188, 0.7339], ["O", 0.8556, 0.5021, 0.503], ["Sr", 0.3539, 0.4762, 0.1941], ["Be", 0.3999, 0.3098, 0.5186], ["Be", 0.0554, 0.7889, 0.5144], ["O", 0.8597, 0.0609, 0.5116], ["O", 0.9441, 0.554, 0.7324], ["O", 0.4292, 0.6519, 0.3291], ["O", 0.1776, 0.8239, 0.5131], ["O", 0.7178, 0.3101, 0.4598], ["O", 0.3599, 0.1573, 0.0944], ["O", 0.274, 0.4609, 0.8416], ["Be", 0.333, 0.2662, 0.0261], ["Sr", 0.6046, 0.4545, 0.5598], ["O", 0.026, 0.1185, 0.6631], ["O", 0.9734, 0.3673, 0.6496], ["O", 0.0008, 0.676, 0.5538], ["O", 0.5865, 0.6516, 0.4971], ["Sr", 0.5461, 0.1105, 0.7033], ["O", 0.2172, 0.268, 0.9622], ["Sr", 0.9587, 0.6833, 0.909], ["O", 0.6226, 0.2404, 0.8644], ["Be", 0.9822, 0.6785, 0.6905], ["Be", 0.9836, 0.0955, 0.5462], ["Sr", 0.3811, 0.7834, 0.1681], ["O", 0.7391, 0.5073, 0.1361], ["Sr", 0.1182, 0.2433, 0.1492], ["Sr", 0.0687, 0.3316, 0.4545], ["O", 0.2227, 0.3452, 0.2869], ["Be", 0.7229, 0.3178, 0.901], ["O", 0.9243, 0.51, 0.0209], ["O", 0.2188, 0.6413, 0.2027], ["O", 0.2571, 0.8736, 0.7172], ["O", 0.4812, 0.2931, 0.6111], ["O", 0.6425, 0.102, 0.5178], ["O", 0.8664, 0.7363, 0.2957], ["O", 0.094, 0.7224, 0.7609], ["Sr", 0.6405, 0.6406, 0.2765], ["O", 0.8294, 0.243, 0.9025], ["Be", 0.2172, 0.7565, 0.7617], ["Be", 0.6823, 0.4716, 0.7896], ["Be", 0.7363, 0.1384, 0.8753], ["Be", 0.5232, 0.3262, 0.3183], ["O", 0.572, 0.4041, 0.23], ["O", 0.0941, 0.7137, 0.056], ["O", 0.0632, 0.5267, 0.4043], ["Be", 0.6543, 0.924, 0.2176], ["Be", 0.3674, 0.9573, 0.716], ["O", 0.5595, 0.506, 0.7703], ["Be", 0.2916, 0.5779, 0.8807], ["O", 0.5205, 0.7233, 0.8982], ["O", 0.5555, 0.1999, 0.3378], ["Be", 0.9646, 0.826, 0.3269], ["O", 0.4899, 0.9077, 0.7612], ["O", 0.7398, 0.0804, 0.9981], ["O", 0.15, 0.4792, 0.0415], ["Be", 0.7994, 0.4808, 0.0234], ["Sr", 0.5606, 0.1873, 0.0582], ["O", 0.7551, 0.428, 0.6935], ["Be", 0.1239, 0.7306, 0.1798], ["O", 0.9364, 0.1668, 0.0999], ["O", 0.3586, 0.9728, 0.5674], ["Sr", 0.7956, 0.7428, 0.513], ["O", 0.8994, 0.35, 0.3332], ["Sr", 0.2317, 0.1229, 0.6171], ["Sr", 0.8168, 0.1677, 0.2761], ["Sr", 0.7142, 0.8799, 0.7761], ["Be", 0.0088, 0.4412, 0.7529], ["Sr", 0.5413, 0.5341, 0.9908], ["Sr", 0.0222, 0.1925, 0.8655], ["Sr", 0.9962, 0.9643, 0.1025], ["Be", 0.3118, 0.079, 0.1853], ["O", 0.3509, 0.0868, 0.7727], ["O", 0.3789, 0.8579, 0.9694], ["Be", 0.8223, 0.1965, 0.038], ["Be", 0.5027, 0.0896, 0.2789], ["O", 0.3242, 0.6249, 0.0057], ["O", 0.8807, 0.7713, 0.7311], ["O", 0.8948, 0.9558, 0.2948], ["Be", 0.49, 0.8737, 0.8898], ["O", 0.7354, 0.281, 0.1133], ["O", 0.4261, 0.3698, 0.3976], ["O", 0.0615, 0.9982, 0.9119], ["O", 0.2715, 0.2848, 0.5037], ["O", 0.9688, 0.8672, 0.4622], ["Be", 0.0348, 0.4625, 0.9811]]}, "structure_after_r2scan": {"lattice_angstrom": [[11.814, -0.342, -0.111], [-0.342, 11.575, -0.235], [-0.111, -0.235, 12.047]], "sites_fractional": [["Be", 0.7945, 0.8657, 0.2691], ["O", 0.6678, 0.8656, 0.3189], ["Sr", 0.2342, 0.6475, 0.3979], ["Sr", 0.2519, 0.0169, 0.9433], ["O", 0.5624, 0.7107, 0.1096], ["Be", 0.1878, 0.3901, 0.9223], ["Sr", 0.941, 0.5472, 0.2342], ["Be", 0.3017, 0.8474, 0.5749], ["O", 0.0504, 0.1005, 0.4509], ["Be", 0.6363, 0.1969, 0.4398], ["Be", 0.5773, 0.7722, 0.0044], ["O", 0.7512, 0.0795, 0.765], ["O", 0.5606, 0.01, 0.1836], ["Be", 0.8237, 0.3886, 0.4281], ["O", 0.6908, 0.8953, 0.5853], ["Be", 0.8724, 0.4685, 0.6449], ["Be", 0.9417, 0.9948, 0.4279], ["O", 0.1685, 0.0611, 0.1749], ["Be", 0.3074, 0.3344, 0.382], ["Be", 0.7421, 0.0091, 0.5469], ["Be", 0.7027, 0.9688, 0.0382], ["Be", 0.3742, 0.7293, 0.9273], ["O", 0.7227, 0.4595, 0.9135], ["Sr", 0.4229, 0.3237, 0.8038], ["Sr", 0.5295, 0.9087, 0.4641], ["O", 0.758, 0.9143, 0.1402], ["O", 0.4263, 0.3529, 0.0163], ["Be", 0.9777, 0.5704, 0.4918], ["Sr", 0.1768, 0.9752, 0.358], ["O", 0.0542, 0.3998, 0.8676], ["Be", 0.6854, 0.393, 0.1674], ["O", 0.3891, 0.7405, 0.5295], ["Sr", 0.8076, 0.2307, 0.6463], ["O", 0.0694, 0.8116, 0.2562], ["O", 0.3672, 0.0281, 0.2797], ["O", 0.6164, 0.8935, 0.9661], ["O", 0.3092, 0.6789, 0.8113], ["Be", 0.4724, 0.6727, 0.4506], ["Be", 0.1978, 0.6144, 0.0648], ["Sr", 0.4815, 0.6893, 0.7008], ["Sr", 0.0339, 0.9141, 0.7315], ["O", 0.8565, 0.5034, 0.5073], ["Sr", 0.3645, 0.4898, 0.188], ["Be", 0.4025, 0.2939, 0.5128], ["Be", 0.0637, 0.7902, 0.509], ["O", 0.868, 0.0512, 0.5303], ["O", 0.9452, 0.5509, 0.7347], ["O", 0.4378, 0.6589, 0.3268], ["O", 0.1883, 0.8264, 0.5009], ["O", 0.7171, 0.3074, 0.4545], ["O", 0.354, 0.1556, 0.0952], ["O", 0.2747, 0.4473, 0.8426], ["Be", 0.3287, 0.262, 0.0255], ["Sr", 0.6022, 0.4487, 0.559], ["O", 0.0454, 0.1158, 0.6772], ["O", 0.9699, 0.3647, 0.6447], ["O", 0.003, 0.6837, 0.5618], ["O", 0.5897, 0.6457, 0.4974], ["Sr", 0.5493, 0.1008, 0.6966], ["O", 0.21, 0.2613, 0.9656], ["Sr", 0.9591, 0.687, 0.9099], ["O", 0.6217, 0.2394, 0.8627], ["Be", 0.9816, 0.6767, 0.6941], ["Be", 0.9926, 0.0981, 0.564], ["Sr", 0.3975, 0.8071, 0.1696], ["O", 0.7392, 0.5112, 0.133], ["Sr", 0.115, 0.2644, 0.1511], ["Sr", 0.0725, 0.3367, 0.4577], ["O", 0.2329, 0.3713, 0.2922], ["Be", 0.723, 0.325, 0.897], ["O", 0.927, 0.5119, 0.0239], ["O", 0.2268, 0.658, 0.1977], ["O", 0.2606, 0.8668, 0.7125], ["O", 0.4738, 0.2742, 0.6108], ["O", 0.6523, 0.0965, 0.5142], ["O", 0.85, 0.7419, 0.2968], ["O", 0.092, 0.7232, 0.7678], ["Sr", 0.6441, 0.6435, 0.2735], ["O", 0.8275, 0.2558, 0.9115], ["Be", 0.2171, 0.7522, 0.763], ["Be", 0.6817, 0.4726, 0.7857], ["Be", 0.7342, 0.1454, 0.8761], ["Be", 0.5295, 0.3174, 0.3184], ["O", 0.5744, 0.4004, 0.2336], ["O", 0.1036, 0.7115, 0.048], ["O", 0.0597, 0.5371, 0.4053], ["Be", 0.6474, 0.9257, 0.2112], ["Be", 0.3715, 0.955, 0.7233], ["O", 0.5593, 0.5029, 0.7652], ["Be", 0.2892, 0.5702, 0.8796], ["O", 0.5136, 0.7195, 0.8985], ["O", 0.5573, 0.1855, 0.3311], ["Be", 0.9585, 0.8276, 0.3246], ["O", 0.4918, 0.907, 0.7698], ["O", 0.7367, 0.0865, 0.9953], ["O", 0.1507, 0.4746, 0.043], ["Be", 0.7998, 0.4862, 0.0227], ["Sr", 0.5554, 0.1831, 0.0526], ["O", 0.7525, 0.4254, 0.6918], ["Be", 0.1275, 0.7373, 0.1708], ["O", 0.9327, 0.1758, 0.1002], ["O", 0.377, 0.972, 0.5804], ["Sr", 0.7987, 0.7407, 0.5224], ["O", 0.9015, 0.3511, 0.3358], ["Sr", 0.2441, 0.122, 0.6184], ["Sr", 0.8138, 0.1689, 0.2693], ["Sr", 0.7193, 0.8823, 0.7806], ["Be", 0.0063, 0.4372, 0.7537], ["Sr", 0.5407, 0.5318, 0.9794], ["Sr", 0.0108, 0.1837, 0.8717], ["Sr", 0.9849, 0.9706, 0.1058], ["Be", 0.2967, 0.0841, 0.1847], ["O", 0.3546, 0.0875, 0.7814], ["O", 0.3814, 0.8615, 0.9701], ["Be", 0.8186, 0.2061, 0.0399], ["Be", 0.491, 0.0772, 0.2673], ["O", 0.324, 0.6223, 0.0024], ["O", 0.8766, 0.7668, 0.7297], ["O", 0.8968, 0.9646, 0.3048], ["Be", 0.4931, 0.8733, 0.8935], ["O", 0.7323, 0.2816, 0.1182], ["O", 0.4404, 0.3594, 0.4036], ["O", 0.0473, 0.9843, 0.916], ["O", 0.2726, 0.2781, 0.492], ["O", 0.9796, 0.8676, 0.4569], ["Be", 0.0336, 0.4626, 0.9811]]}, "run_times": ["r²SCAN and HSE06 on the channel in our DFT code, 2 runs (3 to 12 atoms): 17 to 235 s each on 16 vCPUs (AMD EPYC, Intel Xeon).", "melt, quench and vibrations of the glass with PET-MAD, 6 runs (126 atoms): 2,627 to 2,854 s each on 4 vCPUs (AMD EPYC).", "r²SCAN relaxation of the glass in our DFT code, 6 runs (126 atoms): 88 to 241 s each on 16 vCPUs (AMD EPYC).", "levels of the glass in our DFT code, once with HSE06 and twice with dielectric-dependent PBE0, 6 runs (126 atoms): 231 to 379 s each on 16 vCPUs (AMD EPYC).", "melt and quench of the film with PET-MAD, 16 runs (182 atoms): 2,975 to 3,681 s each on 4 vCPUs (AMD EPYC).", "relaxation of the sheet on the film with PET-MAD and D3, 16 runs (218 atoms): 754 to 1,053 s each on 4 vCPUs (AMD EPYC).", "r²SCAN+rVV10 relaxation of the stack in our DFT code, 16 runs (218 atoms): 121 to 629 s each on 16 vCPUs (AMD EPYC, Intel Xeon)."]}